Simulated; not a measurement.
{"formula": "Mn2SnS6", "space_group": "C2/m", "property": "phonon spectrum", "method": {"name": "harmonic phonons by finite displacements in r²SCAN+rVV10", "program": "The DFT code for the forces and phonopy 4.13 for the interpolation, with our own scripts for the force constants and sums", "known_error": "In our tests of r²SCAN on magnetic insulators, mostly with a U, the highest optical frequency at Γ, without any longitudinal shift, was typically 1% from the measured one and at worst 35% (17 crystals), and the entropy, which lacks the spins' part, up to 22% too low (4)."}, "notes": ["The force constants are from frozen waves at 6 distinct wavevectors, on a superlattice that is at least 6 Å across.", "The LO–TO splitting is from Born charges and ε∞ found by perturbation theory with PBEsol+U, on the crystal as relaxed in PBEsol+U, with a U of 3.9 eV on Mn, so the longitudinal modes and the highest frequency are less sure than the rest.", "The sums over the modes are given whether or not the crystal survives to each temperature, and leave out anharmonicity, thermal expansion and the spins' part.", "An instability between the calculated wavevectors could be missed, as could a weak one to a uniform strain.", "The Debye temperature is that of a Debye spectrum with the same mean frequency, and can lie far from the usual one, which rests on the sound waves.", "The dispersion's lines are in the reciprocal axes of the conventional cell, and run from Γ up to the wave that doubles the primitive cell. A point with * is interpolated, which is least sure for the lowest branches, and can make a real mode imaginary. At ζ = 0 the longitudinal modes have their shift for that direction. On a superlattice under 10 Å across, a low mode with * can be off by half or more, as one was in our test of HfVGe.", "Wavevectors q are in the reciprocal axes of the conventional cell.", "The values leave out spin–orbit coupling.", "The remaining notes are on the crystal's structure and ground state.", "Without a U, the gap in r²SCAN+rVV10 of a compound with moments on an open d shell can be several times too narrow.", "r²SCAN+rVV10 can choose the wrong magnetic order, or give one to a crystal that really has none."], "caution": "Some of these results are doubtful; see the notes after them.", "structure": {"cell": {"a": 13.09, "b": 3.481, "c": 8.176, "beta": 105.53}, "sites": [["Mn", "4i", 0.3286, 0, 0.6633], ["Sn", "2a", 0, 0, 0], ["S", "4i", 0.1499, 0, 0.5193], ["S", "4i", 0.1981, 0, 0.1547], ["S", "4i", 0.5156, 0, 0.784]], "relaxed_in": "r²SCAN+rVV10", "starting_structure": "a calculated one from the Alexandria database"}, "values": {"has_imaginary_modes": false, "highest_frequency_cm-1": 378, "optical_frequencies_at_gamma_cm-1": [81, 99, 109, 128, 158, 188, 231, 234, 244, 246, 250, 262, 263, 274, 275, 286, 290, 299, 311, 320, 323, 344, 352, 373], "frequencies_at_zone_boundary_cm-1": {"q = (1, 0, 1/2)": [25, 30, 52, 74, 99, 100, 122, 158, 191, 232, 236, 240, 243, 256, 261, 262, 269, 277, 287, 294, 299, 312, 319, 321, 343, 349, 378], "q = (1, 0, 0)": [40, 49, 61, 72, 99, 115, 122, 130, 197, 227, 232, 244, 248, 259, 260, 267, 268, 274, 291, 296, 301, 316, 328, 334, 345, 350, 364], "q = (0, 0, 1/2)": [41, 48, 63, 72, 99, 115, 117, 128, 195, 229, 237, 245, 250, 256, 259, 264, 270, 275, 294, 301, 305, 319, 328, 341, 342, 355, 360], "q = (1/2, 1/2, 0)": [69, 108, 133, 133, 145, 174, 182, 205, 208, 232, 240, 240, 251, 253, 258, 263, 274, 289, 298, 299, 306, 307, 318, 324, 332, 346, 349], "q = (1/2, 1/2, 1/2)": [70, 109, 130, 138, 146, 174, 181, 204, 204, 226, 241, 243, 255, 255, 259, 266, 271, 291, 299, 299, 305, 307, 321, 325, 329, 340, 353]}, "dispersion_cm-1": {"(ζ, 0, 0)": {"ζ = 0": [0, 0, 0, 81, 99, 109, 127, 163, 188, 231, 234, 244, 246, 262, 263, 268, 274, 277, 286, 291, 299, 314, 320, 323, 344, 352, 373], "ζ = 1/2*": [22, 35, 56, 66, 90, 117, 129, 144, 195, 229, 233, 245, 247, 260, 261, 265, 272, 274, 290, 294, 302, 314, 324, 329, 342, 351, 370], "ζ = 1": [40, 49, 61, 72, 99, 115, 122, 130, 197, 227, 232, 244, 248, 259, 260, 267, 268, 274, 291, 296, 301, 316, 328, 334, 345, 350, 364]}, "(0, ζ, 0)": {"ζ = 0": [0, 0, 0, 81, 100, 109, 127, 158, 188, 231, 242, 244, 246, 250, 263, 263, 275, 286, 290, 299, 299, 311, 320, 323, 344, 352, 373], "ζ = 1/2*": [69, 108, 133, 134, 145, 175, 182, 206, 207, 230, 235, 242, 249, 257, 261, 268, 270, 289, 297, 301, 305, 309, 318, 324, 330, 345, 351], "ζ = 1": [40, 49, 61, 72, 99, 115, 122, 130, 197, 227, 232, 244, 248, 259, 260, 267, 268, 274, 291, 296, 301, 316, 328, 334, 345, 350, 364]}, "(0, 0, ζ)": {"ζ = 0": [0, 0, 0, 81, 99, 109, 127, 164, 188, 231, 234, 244, 246, 262, 263, 263, 274, 282, 286, 295, 299, 320, 321, 323, 345, 352, 373], "ζ = 1/4*": [22, 36, 57, 68, 91, 114, 128, 146, 192, 230, 235, 246, 247, 258, 260, 264, 274, 276, 291, 297, 303, 318, 325, 331, 344, 354, 368], "ζ = 1/2": [41, 48, 63, 72, 99, 115, 117, 128, 195, 229, 237, 245, 250, 256, 259, 264, 270, 275, 294, 301, 305, 319, 328, 341, 342, 355, 360]}}, "density_of_states": {"bin_width_cm-1": 20, "percent_of_modes": [0, 1, 3, 3, 3, 5, 6, 3, 3, 5, 2, 8, 11, 10, 9, 12, 8, 6, 1]}, "mean_frequency_cm-1": 234, "mean_frequency_by_element_cm-1": {"Mn": 226, "Sn": 140, "S": 253}, "debye_temperature_of_the_mean_frequency_K": 450, "widest_gap_cm-1": 13, "branch_groups": [{"branches": 9, "range_cm-1": [0, 208], "kinetic_energy_percent": {"S": 40, "Mn": 33, "Sn": 27}}, {"branches": 18, "range_cm-1": [221, 378], "kinetic_energy_percent": {"S": 80, "Mn": 17}}], "zero_point_energy_meV_per_atom": 43.6, "vibrational_free_energy_meV_per_atom": {"50 K": 43, "100 K": 41, "200 K": 28, "298 K": 6, "600 K": -104, "1000 K": -307}, "vibrational_entropy_J_per_K_mol_atoms": {"50 K": 2.0, "100 K": 6.8, "200 K": 17.6, "298 K": 26.0, "600 K": 42.3, "1000 K": 54.9}, "isochoric_heat_capacity_J_per_K_mol_atoms": {"50 K": 3.8, "100 K": 11.1, "200 K": 19.4, "298 K": 22.2, "600 K": 24.2, "1000 K": 24.7}, "isochoric_specific_heat_at_298_K_J_per_g_K": 0.474, "mean_on_site_force_constant_N_per_m": {"Mn": 195, "Sn": 192, "S": 131}, "rms_displacement_along_one_axis_at_298_K_Å": {"Mn": 0.089, "Sn": 0.101, "S": 0.096}, "rms_displacement_along_one_axis_at_0_K_Å": {"Mn": 0.043, "Sn": 0.039, "S": 0.05}, "rms_displacement_by_axis_at_298_K_Å": {"Mn": {"a": 0.101, "b": 0.077, "c": 0.094}, "Sn": {"a": 0.125, "b": 0.074, "c": 0.112}, "S": {"a": 0.103, "b": 0.088, "c": 0.1}}}, "ground_state": {"method": "r²SCAN+rVV10", "program": "dft", "energy_above_hull_meV_per_atom": 28, "magnetic_order": "antiferromagnetic"}, "notes_on_the_results": {"notes": ["The optical frequencies at Γ are without the shift of the longitudinal modes, which takes none above the highest.", "The zone's boundary is listed only where a wave doubles the cell. The softest mode there has 44% of its kinetic energy on S, 30% on Sn and 27% on Mn.", "The displacements are rough, since they rest on long waves that slide layers, chains or molecules past one another.", "The forces are those of its calculated antiferromagnetic order at 0 K.", "The remaining notes are on the crystal's structure and ground state.", "The crystal's relaxation moved far from the starting structure."]}, "run_times": {"this_property": ["r²SCAN+rVV10 single point, 81 runs (spin-polarised): from 16 s (18 atoms, 144 k-points) to 67 s (36 atoms, 72 k-points) on 16 vCPUs, summing to 56 min.", "PBEsol+U single point, 12 runs (18 atoms, spin-polarised): from 9 s (24 k-points, light settings) to 25 s (40 k-points) on 4 vCPUs, summing to 3.3 min.", "PBEsol+U single point (18 atoms, 160 k-points, spin-polarised): 18 s on 16 vCPUs (AMD EPYC).", "PBEsol+U search for the lowest filling of the orbitals, 2 runs (18 atoms, 12 k-points, spin-polarised, light settings): 8 to 11 s each on 4 vCPUs.", "PBEsol+U relaxation, 2 runs (18 atoms, spin-polarised): 15 s (108 k-points, 2 steps) and 17 s (60 k-points, 8 steps) on 16 vCPUs (AMD EPYC).", "PBEsol+U single point with band energies, 3 runs (18 atoms, 108 k-points, spin-polarised): from 15 s (bands at 47 k-points) to 30 s (bands at 147 k-points) on 16 vCPUs (AMD EPYC), summing to 60 s.", "PBEsol+U DFPT permittivity and Born charges with their ground state (18 atoms, 108 k-points, further k-points of its own for the field's response, spin-polarised): 2.5 min on 16 vCPUs (AMD EPYC).", "phonopy, phonon spectrum and thermal properties from given force constants (9 atoms): 3 s on 4 vCPUs (Intel Xeon).", "phonopy, phonon density of states from given force constants (9 atoms): 2 s on 4 vCPUs (Intel Xeon).", "phonopy, phonon dispersion from given force constants (9 atoms): 1 s on 4 vCPUs (Intel Xeon).", "Together these used 16 vCPU-hours."]}}